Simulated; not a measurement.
{"formula": "La15GdO24", "space_group": "C2", "property": "surface energy and band edges", "of": {"face": "(2 1 -1)", "terminations": ["O, with 2 O at 0.10 Å beneath it as cut", "3 O, with 3 O at 0.22 Å and 6 O at 0.41 Å beneath it as cut"]}, "method": {"name": "r²SCAN on a slab, with HSE06 for the band edges that are marked so", "program": "dft", "known_error": "Magnets with a gap are untested, and on ten faces of other crystals ionisation energies were on average 0.8 eV too low in r²SCAN and 0.4 eV off in HSE06, and up to 1.7 and 1.1 too low."}, "notes": ["The slab was started in the crystal's magnetic order, and no other was tried at the face.", "The band edges are the crystal's own, and leave out the face's states in the gap, which either side may hold.", "The moments are sizes, for each element's outermost atoms, however deep those lie. Each is within a sphere whose radius is about 0.4 of its atom's shortest bond, so a change in that bond at the face changes the value by that alone.", "The cut breaks 9.9 La–O (2.40 to 2.51 Å) and 0.9 Gd–O (2.34 to 2.42 Å) bonds per nm², for the two new faces together.", "The slab's two sides differ, so its energy and stress are their means, and any pair of numbers is in the order of the terminations.", "The slab's atoms weren't shaken in DFT, so any distortion that orders the orbitals at the face may have been missed. In our tests with a U on six faces whose ions have a choice of orbitals, shaking lowered two surface energies, by 12 and 23%.", "The slab is bare and stoichiometric. A learned potential (PET-OMat, with Tb for Gd) chose its cut and starting positions, from which r²SCAN relaxed it, with its middle held. A reconstruction may have been missed.", "The remaining notes are on the crystal's structure and ground state.", "The gap in r²SCAN is typically 20 to 30% too narrow, by our tests.", "r²SCAN can choose the wrong magnetic order, or give one to a crystal that really has none."], "caution": "The crystal's structure or ground state is in some doubt; see the notes after the results.", "structure": {"cell": {"a": 16.01, "b": 11.339, "c": 11.338, "beta": 134.86}, "sites": [["La", "2a", 0, 0.0005, 0], ["La", "2a", 0, 0.5, 0], ["La", "2b", 0, 0.5573, 0.5], ["La", "4c", 0.0006, 0.2776, 0.7494], ["La", "4c", 0.0019, 0.7813, 0.7497], ["La", "4c", 0.2198, 0.0301, 0.4716], ["La", "4c", 0.2222, 0.5286, 0.973], ["La", "4c", 0.2493, 0.2775, 0.7768], ["La", "4c", 0.2484, 0.7808, 0.7193], ["Gd", "2b", 0, 0.0606, 0.5], ["O", "4c", 0.0974, 0.9126, 0.4916], ["O", "4c", 0.1025, 0.1506, 0.2134], ["O", "4c", 0.1024, 0.4068, 0.7128], ["O", "4c", 0.1022, 0.6507, 0.9911], ["O", "4c", 0.1256, 0.1346, 0.769], ["O", "4c", 0.129, 0.4184, 0.2776], ["O", "4c", 0.1282, 0.6415, 0.4794], ["O", "4c", 0.1289, 0.9182, 0.9823], ["O", "4c", 0.1348, 0.1758, 0.5162], ["O", "4c", 0.1394, 0.3799, 0.0175], ["O", "4c", 0.1405, 0.6762, 0.7617], ["O", "4c", 0.14, 0.8804, 0.2638]], "relaxed_in": "r²SCAN", "starting_structure": "a guess, made by putting other elements into another crystal's structure, and relaxing or resizing it with learned potentials", "slab": {"atoms": 240, "thickness_A": 19.6, "surface_cell": {"a": 16.04, "b": 16.04, "gamma": 60.1}}}, "values": {"mean_surface_energy_J_per_m2": 0.76, "ionisation_energy_eV": [5.27, 5.33], "electron_affinity_eV": [1.35, 1.41], "ionisation_energy_hse06_eV": [5.93, 6.0], "electron_affinity_hse06_eV": [0.97, 1.03], "filled_surface_states_above_valence_top_eV": 0.39, "empty_surface_states_below_conduction_bottom_eV": 0.34, "mean_tensile_surface_stress_averaged_over_directions_N_per_m": 0.5, "outer_atoms_move_out_from_slab_middle_A": [{"O": -0.23}, {"O": -0.16}], "moment_within_spheres_of_topmost_atoms_μB": [{"Gd": 6.83}, {"Gd": 6.83}], "their_moment_within_spheres_in_the_crystal_μB": [{"Gd": 6.87}, {"Gd": 6.87}]}, "ground_state": {"method": "r²SCAN", "program": "dft", "energy_above_hull_meV_per_atom": 5, "magnetic_order": "ferromagnetic", "kind_of_order_is_decided_in_this_method": false}, "notes_on_the_results": {"notes": ["The remaining notes are on the crystal's structure and ground state.", "The magnetic order is undecided, since the lowest states are too close to rank with confidence. The spins lie 9.8 Å or more apart and hardly couple, so they would be paramagnetic at all but the lowest temperatures."]}, "run_times": {"this_property": ["The learned potential PET-OMat, first guess at the structure, which DFT may not use (40 atoms): 8 s on 4 vCPUs (AMD EPYC).", "The learned potential PET-OMat, screening and relaxations of candidate slabs, 4 runs: from 94 s (at most 96 atoms, 1 face) to 9.7 min (at most 200 atoms, 7 faces) on 16 vCPUs (AMD EPYC), summing to 16 min.", "r²SCAN single point, 23 runs (spin-polarised): from 37 s (40 atoms, 3×3×3 k-mesh) to 12 min (240 atoms, 4 k-points, cell with vacuum) on 16 vCPUs (AMD EPYC), summing to 93 min.", "r²SCAN relaxation in a fixed cell, 10 runs (spin-polarised, cell with vacuum): from 2.1 min (80 atoms, 4 k-points, 5 steps) to 7.8 min (240 atoms, 1 k-point, 7 steps) on 16 vCPUs (AMD EPYC), summing to 38 min.", "r²SCAN single point with band energies (240 atoms, 4 k-points, bands at 14 k-points, spin-polarised, cell with vacuum): 13 min on 32 vCPUs (AMD EPYC).", "r²SCAN single point with band energies, 6 runs (spin-polarised): from 19 s (40 atoms, 2×2×2 k-mesh, bands at 1 k-point) to 13 min (120 atoms, 9 k-points, bands at 14 k-points, cell with vacuum) on 16 vCPUs (AMD EPYC), summing to 44 min.", "HSE06 single point (40 atoms, 2×2×2 k-mesh, spin-polarised): 58 s on 32 vCPUs (AMD EPYC).", "HSE06 single point, 5 runs (spin-polarised, cell with vacuum): from 6.9 min to 8.6 min (both of those: 80 atoms, 4 k-points) on 16 vCPUs (AMD EPYC), summing to 38 min.", "Together these used 69 vCPU-hours.", "These runs were for 5 cuts of its faces together."]}}